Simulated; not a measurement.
{"formula": "Hf3TiZn2", "space_group": "P4mm", "property": "relaxed structure and formation energy", "method": {"name": "r²SCAN", "program": "dft", "known_error": "On alloys and other crystals with few anions or none in our tests, it missed measured formation enthalpies by 0.05 eV per atom and volumes by 1.5% on average. Its competing phases and elements may have used any of our builds. Put on one zero, their energies agreed within 0.13 meV per atom in nine of ten, but about one magnetic run in fifty ended in another state."}, "notes": ["A learned potential took the relaxation's first steps, and DFT finished it. No distortion of lower symmetry was looked for, except any that an order of spins or orbitals brings, so the crystal may be unstable against one.", "The values with spin–orbit coupling rest on a further run, with no atom moved. All the others leave it out.", "The hull is built from a list of measured and predicted phases of these elements, in the same method. Most of those were relaxed by a learned potential and then loosely by DFT, which in a few left the potential's cell as it was.", "In our tests the cohesive energies of 22 transition metals missed by 0.4 eV per atom on average, and a compound carries its elements' errors in proportion.", "The states at the Fermi level are averaged over about 0.1 eV.", "A label such as Hf1 counts that element's sites, in the structure's order.", "The formation energy is relative to hcp Hf, ω-Ti (lower in r²SCAN than its usual form) and hcp Zn.", "Our list of phases has no other structure of this formula, so none was compared."], "values": {"formation_energy_eV_per_atom": -0.187, "energy_above_hull_meV_per_atom": 10, "cohesive_energy_eV_per_atom": 4.64, "band_gap_eV": 0.0, "states_at_fermi_level_per_eV_per_atom": 0.76, "unenhanced_sommerfeld_coefficient_mJ_per_K2_per_mol_of_atoms": 1.8, "density_g_per_cm3": 10.59, "volume_Å3_per_atom": 18.66, "magnetic_order": "none", "formation_energy_with_spin_orbit_eV_per_atom": -0.189, "band_gap_with_spin_orbit_eV": 0.0, "states_at_fermi_level_with_spin_orbit_per_eV_per_atom": 0.75, "dimensions_of_bonding": 3, "is_polar": true, "nearest_neighbours_Å": {"Ti–Zn": 2.74, "Hf–Zn": 2.88}, "neighbours": {"Hf1": "4 Zn at 2.88 Å, 4 Ti at 2.95 Å and 5 Hf (4 at 3.19 and 1 at 3.61 Å) [1 more Zn at 3.44 Å]", "Hf2": "4 Zn at 2.90 Å and 9 Hf (4 at 3.07, 4 at 3.19 and 1 at 3.61 Å)", "Hf3": "4 Zn at 2.92 Å, 8 Hf (4 at 3.07 and 4 at 3.19 Å) and 1 Ti at 3.40 Å", "Ti": "4 Zn at 2.74 Å, 5 Hf (4 at 2.95 and 1 at 3.40 Å) and 4 Ti at 3.19 Å", "Zn1": "4 Ti at 2.74 Å, 4 Hf at 2.92 Å and 4 Zn at 3.19 Å", "Zn2": "8 Hf (4 at 2.88 and 4 at 2.90 Å) and 4 Zn at 3.19 Å [distorted cuboctahedron]"}, "lowest_mixture_of_other_formulas": [{"formula": "Hf2Zn", "space_group": "I4/mmm", "share_of_atoms": 0.75, "formation_energy_eV_per_atom": -0.202, "structure_is_from": "the Materials Project"}, {"formula": "Ti2Zn", "space_group": "I4/mmm", "share_of_atoms": 0.25, "formation_energy_eV_per_atom": -0.18, "structure_is_from": "the Materials Project"}], "energy_above_that_mixture_meV_per_atom": 10}, "structure": {"cell": {"a": 3.194, "c": 10.979}, "sites": [["Hf", "1a", 0, 0, 0], ["Hf", "1a", 0, 0, 0.3287], ["Hf", "1b", 0.5, 0.5, 0.5182], ["Ti", "1b", 0.5, 0.5, 0.8275], ["Zn", "1a", 0, 0, 0.6863], ["Zn", "1b", 0.5, 0.5, 0.1633]], "relaxed_in": "r²SCAN", "before_relaxation": {"source": "a calculated one from the Open Quantum Materials Database", "space_group": "P4mm", "cell": {"a": 3.19, "c": 11.098}, "sites": [["Hf", "1a", 0, 0, 0], ["Hf", "1a", 0, 0, 0.3309], ["Hf", "1b", 0.5, 0.5, 0.5188], ["Ti", "1b", 0.5, 0.5, 0.8297], ["Zn", "1a", 0, 0, 0.6867], ["Zn", "1b", 0.5, 0.5, 0.1654]]}}, "notes_on_the_results": {"notes": ["No lower state came from starting with parallel or opposed spins."]}, "run_times": {"relaxation_and_ground_state": ["The learned potential PET-MAD, first guess at the structure, which DFT may not use (6 atoms): 12 s on 4 vCPUs (AMD EPYC).", "r²SCAN single point, 16 runs: from 12 s (6 atoms, 400 k-points, light settings) to 54 s (12 atoms, 196 k-points, spin-polarised, light settings) on 4 vCPUs (AMD EPYC), summing to 7.4 min.", "r²SCAN single point, 2 runs (12 atoms, spin-polarised, light settings): 16 s (196 k-points) and 23 s (200 k-points) on 16 vCPUs (AMD EPYC).", "r²SCAN relaxation (6 atoms, 324 k-points, 5 steps): 26 s on 4 vCPUs (AMD EPYC).", "r²SCAN single point with band energies (6 atoms, 392 k-points, bands at 196 k-points): 31 s on 4 vCPUs (AMD EPYC).", "r²SCAN single point with density of states (6 atoms, 243 k-points, 1,944-point k-mesh for the density of states): 21 s on 4 vCPUs (AMD EPYC).", "r²SCAN+SOC single point with density of states (6 atoms, 243 k-points, 1,944-point k-mesh for the density of states): 23 s on 16 vCPUs (AMD EPYC).", "Together these used 52 vCPU-minutes."]}}